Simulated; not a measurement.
{"molecule": "LaCp2(SiH3)", "what": "How bis(cyclopentadienyl)(silyl)lanthanum ionises, takes up an electron and breaks into ions, in the gas", "formula": "C10H13LaSi", "ligands": {"Cp": "cyclopentadienyl", "SiH3": "silyl"}, "about": "Each species is calculated as one molecule in vacuum, in its lowest form found. Molecules are chosen to fill series, and some have never been made.", "series": ["The ions of MCp2(SiH3), in the gas", "The ions of LaCp2X, in the gas", "The ions of LaCp₃₋ₙ(SiH3)ₙ, in the gas", "Ions by the loss of Cp from MCp2(SiH3), in the gas", "Ions by the loss of Cp from LaCp2X, in the gas", "Ions by the loss of SiH3 from MCp2(SiH3), in the gas", "Ions by the loss of X from LaCp2X, in the gas"], "method": {"program": "PySCF 2.15.1, with density fitting. Our own code converges most of its orbitals, by direct minimisation, moves the atoms, and does some of its sums in a faster order.", "structures": "Relaxed in ωB97X-D3(BJ) and def2-TZVP (def2-SVP on C and H past 12 atoms), with core potentials beyond Kr, and with diffuse s and p functions for an anion. Differences of its forces gave the harmonic vibrations. Hirshfeld's charges and spins rest on spherical, spin-restricted Hartree–Fock atoms in their ground configurations, with fractional fillings.", "search": "A neutral's shapes, conformers and spins were searched with the learned potential OrbMol-v2, and then with DFT. Each ion was relaxed in its likely spins, first in def2-SVP, from the neutral's structure, from forms that the potential proposed and, with up to 8 atoms, from stretched and bent ones. It's the lowest form that any start reached, even if its bonds changed. Other isomers weren't searched for, and may lie lower. For LaCp2(SiH3)⁺, LaCp(SiH3) and LaCp(SiH3)⁺, a low form with other bonds that the search had passed over was then tried in ωB97M-V. Whatever its spin, such a further form is given only if, with the shared terms, it's over 0.05 eV below the first in ωB97M-V, and below it in another functional too.", "energies": "Differences of single points on those structures, with all electrons and scalar relativity (X2C), in x2c-TZVPPall with diffuse s, p and d functions (on H, x2c-TZVPall with a diffuse s). Each electronic state is the lowest found in ωB97X-D3(BJ), and the other methods start from it. Open shells are unrestricted, and so is a singlet where that was found to lower it. The main method is ωB97M-V, whose VV10 term is added after convergence, and B2GP-PLYP is a double hybrid. Each species has the spin that is lowest in ωB97M-V, unless all three other functionals put another lower. PBE0, and r²SCAN more so, tend to spread a hole or an extra electron too widely, which makes such ions too stable. An anion counts only if it holds its electron, in ωB97M-V and at its own structure, since the energy of one that doesn't depends on the basis.", "shared_terms": "Every method's value includes the same spin–orbit shift, from two-component X2C with Boettger's screening, in a split-valence basis, with 30% exact and 70% non-collinear Slater exchange, whose spin part is scaled where a transition metal's spin would otherwise change. In tests that scaling itself lowered a state by up to 0.14 eV (2% of an ionisation energy), and which states had it isn't recorded. The shift can also miss much of a degenerate level's lowering, which matters most in small radicals of heavy metals. Adiabatic values and thresholds are for 0 K, with the same unscaled zero-point energies. Vertical ones have none. An affinity is positive where the anion lies below the neutral.", "neutrals_whose_search_was_refined_in_PBE0-D3(BJ)_in_dft": ["LaCp2(SiH3)", "Cp", "LaCp2", "SiH3"]}, "checks_against_measurements": ["On 24 measured vertical ionisation energies of transition metals' compounds (d⁰ and d¹⁰ halides and oxides, metallocenes and two carbonyls), ωB97M-V is off by a mean of 0.22 eV (2.3%), which passes the limit of 5% that was set beforehand, as do its trends. It had no case like this one, so this counts as unchecked.", "On 23 measured adiabatic ionisation energies of transition metals' compounds (small oxides, carbonyls, Cp compounds and three monofluorides), ωB97M-V is off by a mean of 0.22 eV (2.9%), which passes the limit of 5% that was set beforehand, as do its trends. It had no case like this one, so this counts as unchecked.", "On 36 measured adiabatic electron affinities of transition metals' compounds (mostly oxides and carbonyls, with only two halides), ωB97M-V is off by a mean of 0.20 eV (9.8%), which passes the limit of 12% that was set beforehand, as do its trends. It had no case like this one, so this counts as unchecked.", "On 14 measured vertical detachment energies (two thirds of them of metal halides' closed-shell anions), ωB97M-V is off by a mean of 0.13 eV (2.7%), but that is too few to judge. It gave no value for 1 more. Its mean signed error is -2.0%, and its largest is 0.22 eV. Its differences between related molecules are 17% off, and 5 of the 5 that are clearly not zero have the right sign. The other methods' mean errors are PBE0-D3(BJ) 11.1% on 14, r²SCAN-D4 15.0% on 14, B2GP-PLYP-D3(BJ) 5.4% on 14, CCSD(T) 1.2% on 14.", "On 16 measured thresholds of dissociative ionisation (of halomethanes, three hydrides and three carbonyls), ωB97M-V is off by a mean of 0.25 eV (2.1%), which passes the limit of 3% that was set beforehand, as do its trends. It had no case like this one, so this counts as unchecked.", "Vertical affinities and the other thresholds have no check of their own."], "check_of_the_search": "120 of these molecules, of up to 25 atoms, were drawn at random and calculated again from other starts, with twice the search. Of 63 main-group ones, 59 kept their ionisation energies and adiabatic affinity within 0.05 eV (about 0.5% of an ionisation energy), and in 1 a value changed by over 0.2 eV or only one search found the ion. Of 57 with a transition metal, 54 kept their ionisation energies and adiabatic affinity within 0.05 eV (about 0.5% of an ionisation energy), and in none a value changed by over 0.2 eV or only one search found the ion.", "check_in_a_second_code": "Psi4 1.11 repeated ωB97M-V's single points for 56 small molecules drawn at random, from its own first guess and with no search for the electronic state. Of 99 adiabatic ionisation energies and affinities, 88 agree within 0.02 eV (about 0.2% of an ionisation energy, or 1% of an affinity), and 9 differ by over 0.1 eV. In 8 of those Psi4's total energies are the higher, as they would be if it stopped in a higher state. The median difference is 0.3 meV. ", "doubts": ["Some of these results are doubtful; see the notes after them."], "ionisation": {"vertical_ionisation_energy": {"eV": {"ωB97M-V": 7.38, "PBE0-D3(BJ)": 7.2, "r²SCAN-D4": 7.14, "B2GP-PLYP-D3(BJ)": 7.23}, "agreement": "They agree on its sign, and span 0.24 eV (3% of ωB97M-V's).", "of_which_eV": {"spin–orbit": 0.0}}, "adiabatic_ionisation_energy": {"the_ion_is": "rearranged", "eV": {"ωB97M-V": 6.77, "PBE0-D3(BJ)": 6.64, "r²SCAN-D4": 6.6, "B2GP-PLYP-D3(BJ)": 6.66}, "agreement": "They agree on its sign, and span 0.17 eV (3% of ωB97M-V's).", "of_which_eV": {"zero-point": 0.03, "spin–orbit": 0.0}}, "the_ion's_relaxation_from_the_neutral's_structure_in_ωB97M-V_eV": -0.64, "the_orbital_that_is_emptied_in_ωB97M-V": {"percent_on": {"Si 3p": 58, "La 5d": 16, "H 1s": 10, "Si 3s": 6, "La 6s": 4}, "rms_radius_Å": 1.8, "without_that_electron_it_is_a": "doublet"}, "notes": ["LaCp2(SiH3)⁺ has 1 new La–H contact at a bonding distance (2.63 Å).", "A spectrum is unlikely to show the adiabatic value, since that form is so unlike the neutral, and a barrier may lie between them.", "In ωB97M-V a doublet form of LaCp2(SiH3)⁺ with the neutral's bonds lies 0.03 eV higher at 0 K, and gives an ionisation energy of 6.80 eV."]}, "attachment": {"vertical_electron_affinity": {"eV": {"ωB97M-V": 0.51, "PBE0-D3(BJ)": 0.64, "r²SCAN-D4": 0.7, "B2GP-PLYP-D3(BJ)": 0.6}, "agreement": "They agree on its sign, and span 0.19 eV (37% of ωB97M-V's).", "of_which_eV": {"spin–orbit": 0.0}}, "adiabatic_electron_affinity": {"eV": {"ωB97M-V": 0.68, "PBE0-D3(BJ)": 0.79, "r²SCAN-D4": 0.86, "B2GP-PLYP-D3(BJ)": 0.75}, "agreement": "They agree on its sign, and span 0.18 eV (26% of ωB97M-V's).", "of_which_eV": {"zero-point": 0.05, "spin–orbit": 0.0}}, "anion's_vertical_detachment_energy": {"eV": {"ωB97M-V": 0.65, "PBE0-D3(BJ)": 0.77, "r²SCAN-D4": 0.82, "B2GP-PLYP-D3(BJ)": 0.73}, "agreement": "They agree on its sign, and span 0.17 eV (26% of ωB97M-V's).", "of_which_eV": {"spin–orbit": 0.0}}, "the_ion's_relaxation_from_the_neutral's_structure_in_ωB97M-V_eV": -0.12, "the_extra_electron's_orbital_in_the_relaxed_anion_in_ωB97M-V": {"percent_on": {"La 5d": 49, "La 6s": 26, "C 2p": 9, "beyond the free atoms' filled and partly filled shells": 16}, "rms_radius_Å": 2.7, "without_that_electron_it_is_a": "singlet"}}, "breaking": {"a_threshold_is": "The least energy that an electron has to bring, for two parts at rest in their lowest forms. An ion can appear later than that, since no barrier or rate of breaking is calculated, and attachment happens only at the molecule's resonances, which aren't calculated either. A negative threshold means that the step gives out energy. To break a bond into neutrals or an ion pair, an electron usually has to excite the molecule first, which can take several eV more than the energy given. Only the breaks that are listed were calculated, and another, such as one within a ligand or the loss of H2 or HX, may need less.", "breaks": [{"parts": [{"species": "LaCp(SiH3)", "name": "(cyclopentadienyl)(silyl)lanthanum", "spins": {"LaCp(SiH3)": "doublet", "LaCp(SiH3)⁺": "singlet", "LaCp(SiH3)⁻": "singlet"}, "in_ωB97M-V_eV": {"adiabatic ionisation energy, to LaCp(SiH3)⁺ (rearranged)": 4.76, "adiabatic electron affinity": 0.8}, "notes": ["LaCp(SiH3)⁺ has 2 new La–H contacts at a bonding distance (2.36, 2.52 Å).", "In the search's def2-SVP, the lowest form with the neutral's bonds is a singlet 0.3 eV higher, which may not be a minimum."]}, {"species": "Cp", "name": "cyclopentadienyl radical", "spins": {"Cp": "doublet", "Cp⁺": "triplet", "Cp⁻": "singlet"}, "in_ωB97M-V_eV": {"adiabatic ionisation energy": 8.32, "adiabatic electron affinity": 1.78}}], "thresholds": [{"bond dissociation energy at 0 K": "LaCp2(SiH3) → LaCp(SiH3) + Cp", "eV": {"ωB97M-V": 4.55, "PBE0-D3(BJ)": 4.31, "r²SCAN-D4": 4.17, "B2GP-PLYP-D3(BJ)": 4.64}, "agreement": "They agree on its sign, and span 0.47 eV (10% of ωB97M-V's).", "of_which_eV": {"zero-point": -0.16, "spin–orbit": -0.01}}, {"dissociative ionisation": "e⁻ + LaCp2(SiH3) → LaCp(SiH3)⁺ (rearranged) + Cp + 2 e⁻", "eV": {"ωB97M-V": 9.31, "PBE0-D3(BJ)": 9.22, "r²SCAN-D4": 9.14, "B2GP-PLYP-D3(BJ)": 9.5}, "agreement": "They agree on its sign, and span 0.36 eV (4% of ωB97M-V's).", "of_which_eV": {"zero-point": -0.13, "spin–orbit": 0.02}, "dissociation_energy_of_LaCp2(SiH3)⁺_into_these_in_ωB97M-V_eV": 2.54}, {"dissociative ionisation": "e⁻ + LaCp2(SiH3) → LaCp(SiH3) + Cp⁺ + 2 e⁻", "eV": {"ωB97M-V": 12.87, "PBE0-D3(BJ)": 12.56, "r²SCAN-D4": 12.37, "B2GP-PLYP-D3(BJ)": 12.82}, "agreement": "They agree on its sign, and span 0.50 eV (4% of ωB97M-V's).", "of_which_eV": {"zero-point": -0.08, "spin–orbit": -0.01}, "dissociation_energy_of_LaCp2(SiH3)⁺_into_these_in_ωB97M-V_eV": 6.1}, {"dissociative attachment": "e⁻ + LaCp2(SiH3) → LaCp(SiH3)⁻ + Cp", "eV": {"ωB97M-V": 3.75, "PBE0-D3(BJ)": 3.5, "r²SCAN-D4": 3.33, "B2GP-PLYP-D3(BJ)": 3.85}, "agreement": "They agree on its sign, and span 0.52 eV (14% of ωB97M-V's).", "of_which_eV": {"zero-point": -0.2, "spin–orbit": 0.0}, "dissociation_energy_of_LaCp2(SiH3)⁻_into_these_in_ωB97M-V_eV": 4.43}, {"dissociative attachment": "e⁻ + LaCp2(SiH3) → LaCp(SiH3) + Cp⁻", "eV": {"ωB97M-V": 2.77, "PBE0-D3(BJ)": 2.58, "r²SCAN-D4": 2.48, "B2GP-PLYP-D3(BJ)": 2.8}, "agreement": "They agree on its sign, and span 0.32 eV (12% of ωB97M-V's).", "of_which_eV": {"zero-point": -0.16, "spin–orbit": -0.01}, "dissociation_energy_of_LaCp2(SiH3)⁻_into_these_in_ωB97M-V_eV": 3.44}, {"ion pair": "e⁻ + LaCp2(SiH3) → LaCp(SiH3)⁺ (rearranged) + Cp⁻ + e⁻", "eV": {"ωB97M-V": 7.53, "PBE0-D3(BJ)": 7.49, "r²SCAN-D4": 7.45, "B2GP-PLYP-D3(BJ)": 7.66}, "agreement": "They agree on its sign, and span 0.21 eV (3% of ωB97M-V's).", "of_which_eV": {"zero-point": -0.13, "spin–orbit": 0.02}}]}, {"parts": [{"species": "LaCp2", "name": "bis(cyclopentadienyl)lanthanum", "spins": {"LaCp2": "doublet", "LaCp2⁺": "singlet", "LaCp2⁻": "singlet"}, "in_ωB97M-V_eV": {"adiabatic ionisation energy": 4.52, "adiabatic electron affinity": 0.39}}, {"species": "SiH3", "name": "silyl radical", "spins": {"SiH3": "doublet", "SiH3⁺": "singlet", "SiH3⁻": "singlet"}, "in_ωB97M-V_eV": {"adiabatic ionisation energy": 7.97, "adiabatic electron affinity": 1.45}}], "thresholds": [{"bond dissociation energy at 0 K": "LaCp2(SiH3) → LaCp2 + SiH3", "eV": {"ωB97M-V": 2.7, "PBE0-D3(BJ)": 2.53, "r²SCAN-D4": 2.37, "B2GP-PLYP-D3(BJ)": 2.64}, "agreement": "They agree on its sign, and span 0.33 eV (12% of ωB97M-V's).", "of_which_eV": {"zero-point": -0.08, "spin–orbit": 0.02}}, {"dissociative ionisation": "e⁻ + LaCp2(SiH3) → LaCp2⁺ + SiH3 + 2 e⁻", "eV": {"ωB97M-V": 7.22, "PBE0-D3(BJ)": 7.15, "r²SCAN-D4": 7.09, "B2GP-PLYP-D3(BJ)": 7.23}, "agreement": "They agree on its sign, and span 0.14 eV (2% of ωB97M-V's).", "of_which_eV": {"zero-point": -0.04, "spin–orbit": 0.02}, "dissociation_energy_of_LaCp2(SiH3)⁺_into_these_in_ωB97M-V_eV": 0.45}, {"dissociative ionisation": "e⁻ + LaCp2(SiH3) → LaCp2 + SiH3⁺ + 2 e⁻", "eV": {"ωB97M-V": 10.67, "PBE0-D3(BJ)": 10.76, "r²SCAN-D4": 10.71, "B2GP-PLYP-D3(BJ)": 10.65}, "agreement": "They agree on its sign, and span 0.11 eV (1% of ωB97M-V's).", "of_which_eV": {"zero-point": -0.05, "spin–orbit": 0.02}, "dissociation_energy_of_LaCp2(SiH3)⁺_into_these_in_ωB97M-V_eV": 3.9}, {"dissociative attachment": "e⁻ + LaCp2(SiH3) → LaCp2⁻ + SiH3", "eV": {"ωB97M-V": 2.31, "PBE0-D3(BJ)": 2.06, "r²SCAN-D4": 1.86, "B2GP-PLYP-D3(BJ)": 2.19}, "agreement": "They agree on its sign, and span 0.45 eV (19% of ωB97M-V's).", "of_which_eV": {"zero-point": -0.11, "spin–orbit": -0.02}, "dissociation_energy_of_LaCp2(SiH3)⁻_into_these_in_ωB97M-V_eV": 2.99}, {"dissociative attachment": "e⁻ + LaCp2(SiH3) → LaCp2 + SiH3⁻", "eV": {"ωB97M-V": 1.25, "PBE0-D3(BJ)": 1.22, "r²SCAN-D4": 1.1, "B2GP-PLYP-D3(BJ)": 1.39}, "agreement": "They agree on its sign, and span 0.29 eV (23% of ωB97M-V's).", "of_which_eV": {"zero-point": -0.13, "spin–orbit": 0.02}, "dissociation_energy_of_LaCp2(SiH3)⁻_into_these_in_ωB97M-V_eV": 1.93}, {"ion pair": "e⁻ + LaCp2(SiH3) → LaCp2⁺ + SiH3⁻ + e⁻", "eV": {"ωB97M-V": 5.78, "PBE0-D3(BJ)": 5.83, "r²SCAN-D4": 5.82, "B2GP-PLYP-D3(BJ)": 5.99}, "agreement": "They agree on its sign, and span 0.21 eV (4% of ωB97M-V's).", "of_which_eV": {"zero-point": -0.09, "spin–orbit": 0.02}}]}], "notes": ["In ωB97M-V the lowest dissociative ionisation here is e⁻ + LaCp2(SiH3) → LaCp2⁺ + SiH3 + 2 e⁻, at 7.22 eV. It's the lowest in the other methods too.", "In ωB97M-V the lowest dissociative attachment here is e⁻ + LaCp2(SiH3) → LaCp2 + SiH3⁻, at 1.25 eV. It's the lowest in the other methods too."]}, "structures": [{"species": "LaCp2(SiH3)", "spin": "singlet", "in_ωB97X-D3(BJ)": {"parts": [{"part": "La", "count": 1, "Hirshfeld_charge_e": 0.65}, {"part": "Cp", "count": 2, "distances_Å": {"La–C": [2.737, 2.747, 2.771, 2.775, 2.785]}, "Hirshfeld_charge_e": -0.14}, {"part": "SiH3", "count": 1, "distances_Å": {"La–Si": 2.979}, "Hirshfeld_charge_e": -0.36}], "angles_degrees": {"Cp–La–Cp": [131], "Cp–La–Si": [100]}, "zero_point_energy_eV": 5.223, "atoms_Å": "La 0.000 0.000 0.000; C 0.821 1.246 -2.352; C 0.876 -0.144 -2.625; C 1.910 -0.702 -1.830; C 2.503 0.344 -1.077; C 1.830 1.549 -1.398; H 0.146 1.963 -2.825; H 0.248 -0.685 -3.333; H 2.211 -1.751 -1.823; H 3.344 0.242 -0.389; H 2.071 2.541 -1.009; C 1.139 -1.902 1.598; C 1.363 -0.681 2.287; C 0.112 -0.221 2.773; C -0.881 -1.155 2.381; C -0.247 -2.197 1.661; H 1.905 -2.522 1.128; H 2.330 -0.200 2.444; H -0.050 0.676 3.377; H -1.947 -1.100 2.611; H -0.738 -3.076 1.243; Si -1.927 -1.799 -1.389; H -3.096 -2.357 -0.621; H -1.161 -3.040 -1.777; H -2.541 -1.368 -2.695"}}, {"species": "LaCp2(SiH3)⁺", "spin": "doublet", "⟨S²⟩_in_ωB97M-V": 0.75, "starts_relaxed": {"by the learned potential": 26, "by DFT": 3}, "in_ωB97X-D3(BJ)": {"parts": [{"part": "La", "count": 1, "Hirshfeld_charge_e": 0.77, "Hirshfeld_spin": 0.14}, {"part": "Cp", "count": 1, "distances_Å": {"La–C": [2.712, 2.712, 2.745, 2.749, 2.765]}, "Hirshfeld_charge_e": 0.0, "Hirshfeld_spin": 0.06}, {"part": "Cp", "count": 1, "distances_Å": {"La–C": [2.706, 2.719, 2.728, 2.756, 2.758]}, "Hirshfeld_charge_e": 0.0, "Hirshfeld_spin": 0.04}, {"part": "SiH3", "count": 1, "distances_Å": {"La–Si": 3.123}, "Hirshfeld_charge_e": 0.23, "Hirshfeld_spin": 0.75}], "angles_degrees": {"Cp–La–Cp": [131], "Cp–La–Si": [93, 95]}, "zero_point_energy_eV": 5.25, "atoms_Å": "La 0.000 0.000 0.000; C 0.333 -1.614 -2.200; C 1.272 -0.571 -2.388; C 2.270 -0.693 -1.380; C 1.939 -1.808 -0.568; C 0.742 -2.378 -1.073; H -0.528 -1.825 -2.839; H 1.268 0.155 -3.204; H 3.187 -0.106 -1.309; H 2.533 -2.192 0.262; H 0.253 -3.279 -0.694; C 1.150 0.346 2.439; C 0.126 1.333 2.409; C -1.125 0.668 2.428; C -0.877 -0.730 2.478; C 0.528 -0.928 2.487; H 2.224 0.534 2.492; H 0.274 2.415 2.437; H -2.106 1.148 2.460; H -1.634 -1.514 2.552; H 1.038 -1.888 2.567; Si 1.849 2.483 -0.406; H 2.707 2.636 -1.598; H 0.391 2.467 -0.814; H 2.073 3.468 0.671"}}, {"species": "LaCp2(SiH3)⁻", "spin": "doublet", "⟨S²⟩_in_ωB97M-V": 0.75, "starts_relaxed": {"by the learned potential": 26, "by DFT": 3}, "in_ωB97X-D3(BJ)": {"parts": [{"part": "La", "count": 1, "Hirshfeld_charge_e": 0.22, "Hirshfeld_spin": 0.79}, {"part": "Cp", "count": 2, "distances_Å": {"La–C": [2.771, 2.78, 2.813, 2.823, 2.834]}, "Hirshfeld_charge_e": -0.38, "Hirshfeld_spin": 0.09}, {"part": "SiH3", "count": 1, "distances_Å": {"La–Si": 3.044}, "Hirshfeld_charge_e": -0.45, "Hirshfeld_spin": 0.02}], "angles_degrees": {"Cp–La–Cp": [128], "Cp–La–Si": [100]}, "zero_point_energy_eV": 5.173, "atoms_Å": "La 0.000 0.000 0.000; C 0.756 0.905 -2.577; C 1.845 1.246 -1.736; C 1.403 2.250 -0.837; C 0.041 2.531 -1.129; C -0.355 1.704 -2.210; H 0.769 0.146 -3.362; H 2.841 0.802 -1.768; H 2.005 2.727 -0.061; H -0.591 3.259 -0.617; H -1.344 1.679 -2.669; C 0.631 0.989 2.520; C -0.675 1.478 2.249; C -1.572 0.383 2.300; C -0.820 -0.782 2.593; C 0.539 -0.409 2.742; H 1.544 1.587 2.565; H -0.943 2.516 2.042; H -2.648 0.425 2.126; H -1.219 -1.795 2.675; H 1.367 -1.082 2.969; Si -2.872 -0.421 -0.916; H -3.803 -1.375 -0.191; H -3.203 -0.740 -2.361; H -3.633 0.884 -0.745"}}], "notes_on_the_results": {"doubts": ["The methods disagree on the spin of LaCp(SiH3)⁻: the triplet is lower in r²SCAN-D4, by up to 0.02 eV. The relaxed LaCp(SiH3)⁻ is taken as the singlet in every method.", "In ωB97M-V, LaCp(SiH3)⁻ is a mixture of spins (⟨S²⟩ is 0.29, against 0.00 for a pure singlet), and no energy is corrected for that.", "The triplet of LaCp2⁻ lies too close to its singlet to be sure of its spin.", "In ωB97M-V, LaCp2⁻ is a mixture of spins (⟨S²⟩ is 0.59, against 0.00 for a pure singlet), and no energy is corrected for that."]}, "run_times": ["ωB97X-D3(BJ) relaxations of a neutral species, with its vibrations, and its single points in four functionals and with spin–orbit coupling, and its ions at that structure, its Hartree–Fock orbitals and its dipole in small fields, in PySCF, 2 runs (21 to 25 atoms): 1,812 to 1,890 s each on 16 vCPUs (AMD EPYC).", "search over the ions' shapes, conformers and spins, with the learned potential OrbMol-v2, 5 runs (4 to 25 atoms): 14 to 221 s each on 4 vCPUs (AMD EPYC).", "ωB97X-D3(BJ) relaxations of a cation, with its vibrations, and its single points in four functionals and with spin–orbit coupling, in PySCF, 3 runs (21 to 25 atoms): 866 to 2,543 s each on 16 vCPUs (AMD EPYC, Intel Xeon).", "ωB97X-D3(BJ) relaxations of an anion, with its vibrations, and its single points in four functionals and with spin–orbit coupling, in PySCF, 2 runs (21 to 25 atoms): 1,749 to 2,183 s each on 16 vCPUs (AMD EPYC).", "search over shapes, conformers and spins, with the learned potential OrbMol-v2 (15 atoms): 38 s on 4 vCPUs (AMD EPYC).", "ωB97X-D3(BJ) relaxations of a neutral species, with its vibrations, and its single points in four functionals and with spin–orbit coupling, and its ions at that structure, its Hartree–Fock orbitals and its dipole in small fields, in PySCF, 2 runs (15 atoms): 937 to 2,685 s each on 8 vCPUs (AMD EPYC).", "ωB97X-D3(BJ) relaxations of a cation, with its vibrations, and its single points in four functionals and with spin–orbit coupling, in PySCF, 2 runs (15 atoms): 243 to 692 s each on 8 vCPUs (AMD EPYC).", "ωB97X-D3(BJ) relaxations of an anion, with its vibrations, and its single points in four functionals and with spin–orbit coupling, in PySCF (15 atoms): 2,417 s on 8 vCPUs (AMD EPYC).", "ωB97X-D3(BJ) relaxations of a neutral species, with its vibrations, and its single points in four functionals and with spin–orbit coupling, and its ions at that structure, its Hartree–Fock orbitals and its dipole in small fields, in PySCF, 2 runs (4 to 10 atoms): 38 to 519 s each on 4 vCPUs (AMD EPYC, Intel Xeon).", "ωB97X-D3(BJ) relaxations of a cation, with its vibrations, and its single points in four functionals and with spin–orbit coupling, in PySCF, 2 runs (4 to 10 atoms): 35 to 537 s each on 4 vCPUs (AMD EPYC).", "ωB97X-D3(BJ) relaxations of an anion, with its vibrations, and its single points in four functionals and with spin–orbit coupling, in PySCF, 2 runs (4 to 10 atoms): 55 to 441 s each on 4 vCPUs (AMD EPYC)."]}